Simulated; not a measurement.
{"formula": "Eu2O3", "space_group": "P-3m1", "property": "infrared spectrum", "method": {"name": "PBEsol+U (U = 8.8 eV on Eu), from the harmonic vibrations at Γ and the Born charges", "program": "dft", "known_error": "In our tests of r²SCAN on 200 measured infrared and Raman lines of 41 crystals, half of the frequencies were within 1.6% and nine in ten within 7%, soft ones worst, but no intensity was compared with a measurement; none of those tests was on a magnet or was in PBEsol+U."}, "notes": ["By symmetry, the optical modes are 2A1g + 2Eg, seen in Raman spectra alone; and 2A2u + 2Eu, seen in infrared spectra alone.", "Only a few kinds of bond are examined in naming a mode's motion, so it may also stretch others.", "The lines are at their harmonic, transverse frequencies. Stability away from Γ wasn't calculated. Intensities are areas, averaged over directions and for a mole of the formula as it's written. A relative one has the largest as 100, and is null where symmetry forbids the line. Brackets give the direction of the field that is absorbed. Only the main shares of the kinetic energy are given.", "The remaining notes are on the crystal's structure and ground state.", "A real form can lie above another if it is made at high pressure or temperature. DFT can also misrank two forms, as r²SCAN puts rutile above anatase, and hcp Co above bcc.", "r²SCAN puts Eu's filled 4f levels too high, which narrows the gap of a compound of divalent Eu or closes it, and its volume can be 5% too small. It also binds trivalent Eu too weakly, by about 0.6 eV for each Eu atom beyond its usual error, in our test against measurement.", "Beside the open 4f shell of trivalent Ce, Eu or Yb, the gap in r²SCAN usually opens at the 4f levels, and was 4 to 8 times too narrow in our tests on five oxides.", "r²SCAN can choose the wrong magnetic order, or give one to a crystal that really has none."], "caution": "The crystal's structure or ground state is in some doubt; see the notes after the results.", "values": {"infrared_active_lines": 4, "strongest_line_cm-1": 216, "its_intensity_km_per_mol": 1708, "total_intensity_km_per_mol": 4283, "highest_polar_longitudinal_frequency_cm-1": 587, "lines": [{"frequency_cm-1": 107, "symmetry": "Eg", "relative_intensity": null, "raman_active": true, "kinetic_energy": "Eu 97%"}, {"frequency_cm-1": 191, "symmetry": "A1g", "relative_intensity": null, "raman_active": true, "kinetic_energy": "Eu 98%"}, {"frequency_cm-1": 216, "symmetry": "Eu (⊥ c)", "relative_intensity": 100, "raman_active": false, "kinetic_energy": "O 92%", "motion": "stretches Eu–O"}, {"frequency_cm-1": 229, "symmetry": "A2u (∥ c)", "relative_intensity": 69, "raman_active": false, "kinetic_energy": "O 87%", "motion": "stretches Eu–O"}, {"frequency_cm-1": 425, "symmetry": "Eu (⊥ c)", "relative_intensity": 76, "raman_active": false, "kinetic_energy": "O 94%"}, {"frequency_cm-1": 440, "symmetry": "A1g", "relative_intensity": null, "raman_active": true, "kinetic_energy": "O 98%"}, {"frequency_cm-1": 465, "symmetry": "A2u (∥ c)", "relative_intensity": 5, "raman_active": false, "kinetic_energy": "O 99%"}, {"frequency_cm-1": 466, "symmetry": "Eg", "relative_intensity": null, "raman_active": true, "kinetic_energy": "O 97%"}]}, "structure": {"cell": {"a": 3.765, "c": 5.84}, "sites": [["Eu", "2d", "1/3", "2/3", 0.2438], ["O", "1a", 0, 0, 0], ["O", "2d", "1/3", "2/3", 0.6494]], "relaxed_in": "r²SCAN", "starting_structure": "a calculated one from the Materials Project"}, "ground_state": {"method": "r²SCAN", "program": "dft", "energy_above_hull_meV_per_atom": 26, "magnetic_order": "ferromagnetic"}, "notes_on_the_results": {"notes": ["In r²SCAN the gap is under 0.3 eV, so the crystal was relaxed again in PBEsol+U, with a U of 8.8 eV on Eu. These results are for that crystal, and the structure that is given is the one from which it began. The new cell is 1.3% smaller, and its gap on the k-mesh is 2.59 eV.", "The Born charges, as means over directions and each element's atoms, are 3.89 for Eu and −2.59 for O.", "The remaining notes are on the crystal's structure and ground state.", "The crystal lies 26 meV per atom above another structure of this formula, a measured one (COD 2300536) in space group Ia-3.", "Its Eu has a moment of about 6 μB, which marks it as trivalent, or nearly so. The real trivalent ion has no moment in its ground state, since its orbital moment, which is left out here, cancels its spin. r²SCAN also puts its one empty majority-spin 4f level at or just above the Fermi level, which closes any real gap or makes it far too narrow."]}, "run_times": {"this_property": ["PBEsol+U single point, 5 runs (5 atoms, spin-polarised): from 5 s (144 k-points) to 17 s (700 k-points) on 4 vCPUs (Intel Xeon), summing to 39 s.", "PBEsol+U search for the lowest filling of the orbitals, 2 runs (5 atoms, 36 k-points, spin-polarised, light settings): 3 to 10 s each on 4 vCPUs (Intel Xeon).", "PBEsol+U relaxation (5 atoms, 144 k-points, spin-polarised, 5 steps): 14 s on 4 vCPUs (Intel Xeon).", "PBEsol+U single point with band energies, 2 runs (5 atoms, 700 k-points, spin-polarised): 7 s (bands at 4 k-points) and 14 s (bands at 126 k-points) on 4 vCPUs (Intel Xeon).", "PBEsol+U DFPT Γ-point phonons, permittivity and Born charges with their ground state (5 atoms, 243 k-points, 400-point k-mesh for the field's response in a reduced basis, 864-point k-mesh for the sum of the electric susceptibility, spin-polarised): 97 s on 16 vCPUs (Intel Xeon).", "Together these used 32 vCPU-minutes."]}}